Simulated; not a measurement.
{"formula": "BaCa2Ti2O7", "space_group": "I4/mmm", "property": "relaxed structure and formation energy", "method": {"name": "r²SCAN", "program": "dft", "known_error": "On oxides and halides in our tests, it missed measured formation enthalpies by 0.07 eV per atom and volumes by 1% on average. Its competing phases and elements may have used any of our builds. Put on one zero, their energies agreed within 0.13 meV per atom in nine of ten, but about one magnetic run in fifty ended in another state."}, "notes": ["The hull is built from a list of measured and predicted phases of these elements, in the same method. Most of those were relaxed by a learned potential and then loosely by DFT, which in a few left the potential's cell as it was.", "In our tests the cohesive energies of 22 transition metals missed by 0.4 eV per atom on average, and a compound carries its elements' errors in proportion.", "A label such as O1 counts that element's sites, in the structure's order.", "The formation energy is relative to bcc Ba, fcc Ca, ω-Ti (lower in r²SCAN than its usual form) and O₂ molecules.", "Our list of phases has no other structure of this formula, so none was compared.", "The gap in r²SCAN is typically 20 to 30% too narrow, by our tests."], "caution": "Some of these results are doubtful; see the notes after them.", "values": {"formation_energy_eV_per_atom": -3.37, "energy_above_hull_meV_per_atom": 26, "cohesive_energy_eV_per_atom": 6.32, "band_gap_eV": 2.16, "gap_is_direct": false, "least_direct_gap_eV": 2.45, "density_g_per_cm3": 4.66, "volume_Å3_per_atom": 12.63, "magnetic_order": "none", "dimensions_of_bonding": 3, "is_polar": false, "nearest_neighbours_Å": {"Ti–O": 1.89, "Ca–O": 2.24, "Ba–O": 2.77}, "neighbours": {"Ba": "12 O (4 at 2.77 and 8 at 2.86 Å) [BaO₁₂ cuboctahedron]", "Ca": "9 O (1 at 2.24, 4 at 2.52 and 4 at 2.79 Å)", "Ti": "6 O (1 at 1.89, 4 at 1.96 and 1 at 2.09 Å) [TiO₆ octahedron, uneven bonds]", "O1": "2 Ti at 2.09 Å (180° apart) and 4 Ba at 2.77 Å", "O2": "1 Ti at 1.89 Å and 5 Ca (1 at 2.24 and 4 at 2.79 Å)", "O3": "2 Ti at 1.96 Å (180° apart), 2 Ca at 2.52 Å and 2 Ba at 2.86 Å"}, "shortest_distances_of_other_pairs_Å": {"Ca–Ti": 3.19, "Ba–Ti": 3.47, "Ba–Ca": 3.67, "Ca–Ca": 3.76, "Ba–Ba": 3.91, "Ti–Ti": 3.91}, "lowest_mixture_of_other_formulas": [{"formula": "Ca2TiO4", "space_group": "Pnma", "share_of_atoms": 0.583, "formation_energy_eV_per_atom": -3.386, "structure_is_by_analogy": true}, {"formula": "BaTiO3", "space_group": "R3m", "share_of_atoms": 0.417, "formation_energy_eV_per_atom": -3.408, "structure_is_from": "the Materials Project"}], "energy_above_that_mixture_meV_per_atom": 26}, "structure": {"cell": {"a": 3.914, "c": 19.777}, "sites": [["Ba", "2a", 0, 0, 0], ["Ca", "4e", 0, 0, 0.1855], ["Ti", "4e", 0, 0, 0.3945], ["O", "2b", 0, 0, 0.5], ["O", "4e", 0, 0, 0.2989], ["O", "8g", 0, 0.5, 0.1052]], "relaxed_in": "r²SCAN", "before_relaxation": {"source": "a calculated one, made by putting other elements into a structure from the Materials Project or the Crystallography Open Database and relaxing it with the learned potential PET-OMat", "space_group": "I4/mmm", "cell": {"a": 3.958, "c": 19.909}, "sites": [["Ba", "2a", 0, 0, 0], ["Ca", "4e", 0, 0, 0.1854], ["Ti", "4e", 0, 0, 0.3941], ["O", "2b", 0, 0, 0.5], ["O", "4e", 0, 0, 0.2985], ["O", "8g", 0, 0.5, 0.1057]]}}, "notes_on_the_results": {"notes": ["A learned potential took the relaxation's first steps, and DFT finished it. Its relaxation looked for no distortion of lower symmetry, except any that an order of spins or orbitals brings. A separate calculation of its harmonic phonons, in the same method, gave an imaginary mode. That may mean that the crystal would distort at 0 K. These values are for the structure as given.", "Through its 12 O, Ba shares faces with 4 Ba, 2 Ca and 8 Ti, and corners with 4 Ba and 8 Ca. Through its 9 O, Ca shares faces with 1 Ba, 4 Ca and 4 Ti, edges with 4 Ca, and corners with 4 Ba, 4 Ca and 1 Ti. Through its 6 O, Ti shares faces with 4 Ba and 4 Ca, and corners with 1 Ca and 5 Ti (Ti–O–Ti 180°).", "No moments survive from a start with parallel spins.", "The band gap is indirect, from the zone-boundary point k = (0.5, 0.5, 0) to Γ. The least direct gap lies at Γ. Here k is in the reciprocal axes of the conventional cell."]}, "run_times": {"relaxation_and_ground_state": ["The learned potential PET-MAD, first guess at the structure, which DFT may not use (12 atoms): 12 s on 4 vCPUs (AMD EPYC).", "r²SCAN single point, 2 runs (12 atoms): 6 s (64 k-points, spin-polarised) and 13 s (256 k-points) on 4 vCPUs.", "r²SCAN relaxation (12 atoms, 64 k-points, 4 steps): 5 s on 4 vCPUs (AMD EPYC 9R45).", "r²SCAN single point with band energies, 2 runs (12 atoms, 64 k-points): 5 s (bands at 7 k-points) and 13 s (bands at 60 k-points) on 4 vCPUs (Intel Xeon 6975P-C).", "Together these used 3.6 vCPU-minutes."]}}